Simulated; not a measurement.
{"series": "CCH2CH2CCCH2CHC* → CCH2CH2CCCHCHC* + H*, on the clean faces of conductors", "what_changes": "the face", "about": "These values are gathered from the members' own records, and the series may have further members that aren't given here. A pair of members is compared in the methods that have both. The methods disagree on it if two put it in opposite orders, each by more than any stated margin, and it's otherwise too close to tell if one is within that margin. Signs are counted likewise. A percentage is null where the mean size is within the margin. Agreement between methods doesn't show that they're right.", "quantities": [{"quantity": "the reaction's energy, in eV", "methods_and_checks": ["Plane-wave PAW DFT. rev-vdW-DF2 made the structures and vibrations, from starts that learned potentials proposed, and r²SCAN+rVV10, optB88-vdW and RPBE are single points on those structures. optB88-vdW is close kin to rev-vdW-DF2, so their agreement shows little, and RPBE has no dispersion, so it binds large fragments too weakly. A star marks what is adsorbed. Each fragment is alone in its cell on a clean face, where a film that grows is crowded and rough. Energies are electronic, with no zero-point energy unless they say so. Against 9 binding energies of H, O and small molecules on Ru, Rh and Ir, derived from measurements, the mean absolute error was 0.33 eV (29% of the mean size) in rev-vdW-DF2, 0.49 (43%) in r²SCAN+rVV10, 0.33 (29%) in optB88-vdW and 0.29 (25%) in RPBE. In rev-vdW-DF2, all of them were too strong. RPBE's error is mostly that of NH₃ and two alkanes, which it binds too weakly or not at all. In rev-vdW-DF2, 7 differences between them of over 0.2 eV (0.61 on average) were 25% off, and 100% had the right sign. So rev-vdW-DF2 missed our pass mark (0.2 eV and 25%, with differences under 50% off and 85% right in sign). Trends between faces are barely tested. No measured case had a halogen, a precursor or a large ligand, or was on Mo or a compound."], "members": [{"member": "Ir(111)", "rev-vdW-DF2": 0.07, "r²SCAN+rVV10": 0.11, "optB88-vdW": 0.02, "RPBE": 0.02}, {"member": "Ru(0001)", "rev-vdW-DF2": -0.16, "r²SCAN+rVV10": -0.22, "optB88-vdW": -0.06, "RPBE": -0.02}], "agreement": {"margin": 0.05, "all methods but RPBE": {"on_each_member's_sign": {"agree": 1, "disagree": 0, "too_close_to_tell": 1}, "on_each_pair's_order": {"agree": 1, "disagree": 0}}, "all methods": {"on_each_member's_sign": {"agree": 0, "disagree": 0, "too_close_to_tell": 2}, "on_each_pair's_order": {"agree": 0, "disagree": 0, "too_close_to_tell": 1}}, "r²SCAN+rVV10 against rev-vdW-DF2": {"on_each_member's_sign": {"agree": 2, "disagree": 0}, "on_each_pair's_order": {"agree": 1, "disagree": 0}, "mean_difference": -0.01, "mean_absolute_difference_as_percent_of_the_mean_size": 43.5, "mean_absolute_difference_in_changes_between_members_as_percent_of_their_mean_size": 43.5}, "optB88-vdW against rev-vdW-DF2": {"on_each_member's_sign": {"agree": 1, "disagree": 0, "too_close_to_tell": 1}, "on_each_pair's_order": {"agree": 1, "disagree": 0}, "mean_difference": 0.025, "mean_absolute_difference_as_percent_of_the_mean_size": 65.2, "mean_absolute_difference_in_changes_between_members_as_percent_of_their_mean_size": 65.2}, "RPBE against rev-vdW-DF2": {"on_each_member's_sign": {"agree": 0, "disagree": 0, "too_close_to_tell": 2}, "on_each_pair's_order": {"agree": 0, "disagree": 0, "too_close_to_tell": 1}, "mean_difference": 0.045, "mean_absolute_difference_as_percent_of_the_mean_size": 82.6, "mean_absolute_difference_in_changes_between_members_as_percent_of_their_mean_size": 82.6}}}, {"quantity": "the barrier, as the rise from the reactants to the highest of them, the top and the products, in eV", "methods_and_checks": ["Plane-wave PAW DFT. rev-vdW-DF2 made the structures and vibrations, from starts that learned potentials proposed, and r²SCAN+rVV10, optB88-vdW and RPBE are single points on those structures. optB88-vdW is close kin to rev-vdW-DF2, so their agreement shows little, and RPBE has no dispersion, so it binds large fragments too weakly. A star marks what is adsorbed. Each fragment is alone in its cell on a clean face, where a film that grows is crowded and rough. Energies are electronic, with no zero-point energy unless they say so. Against 15 barriers of small molecules on Ru, Rh, Ir and NiAl, derived from measurements (three are those of functionals that match molecular beams, one of them RPBE), the mean absolute error was 0.41 eV (46% of the mean size) in rev-vdW-DF2, 0.50 (55%) in r²SCAN+rVV10, 0.35 (39%) in optB88-vdW and 0.16 (18%) in RPBE. On average rev-vdW-DF2 put the 7 from the gas 0.56 eV (77%) too low, the 5 splittings on the surface 0.29 eV (31%) too low and the 3 recombinations 0.28 eV (22%) too high. In rev-vdW-DF2, 29 differences between them of over 0.2 eV (0.87 on average) were 58% off, and 86% had the right sign. So rev-vdW-DF2 missed our pass mark (0.2 eV and 25%, with differences under 50% off and 85% right in sign). RPBE met it. Trends between faces are barely tested. No measured case had a halogen, a precursor or a large ligand, or was on Mo or a silicide."], "members": [{"member": "Ir(111)", "rev-vdW-DF2": 1.09, "r²SCAN+rVV10": 1.2, "optB88-vdW": 1.11, "RPBE": 1.12}, {"member": "Ru(0001)", "rev-vdW-DF2": 0.68, "r²SCAN+rVV10": 0.69, "optB88-vdW": 0.84, "RPBE": 0.82}], "agreement": {"margin": 0.05, "all methods but RPBE": {"on_each_member's_sign": {"agree": 2, "disagree": 0}, "on_each_pair's_order": {"agree": 1, "disagree": 0}}, "all methods": {"on_each_member's_sign": {"agree": 2, "disagree": 0}, "on_each_pair's_order": {"agree": 1, "disagree": 0}}, "r²SCAN+rVV10 against rev-vdW-DF2": {"on_each_member's_sign": {"agree": 2, "disagree": 0}, "on_each_pair's_order": {"agree": 1, "disagree": 0}, "mean_difference": 0.06, "mean_absolute_difference_as_percent_of_the_mean_size": 6.8, "mean_absolute_difference_in_changes_between_members_as_percent_of_their_mean_size": 24.4}, "optB88-vdW against rev-vdW-DF2": {"on_each_member's_sign": {"agree": 2, "disagree": 0}, "on_each_pair's_order": {"agree": 1, "disagree": 0}, "mean_difference": 0.09, "mean_absolute_difference_as_percent_of_the_mean_size": 10.2, "mean_absolute_difference_in_changes_between_members_as_percent_of_their_mean_size": 34.1}, "RPBE against rev-vdW-DF2": {"on_each_member's_sign": {"agree": 2, "disagree": 0}, "on_each_pair's_order": {"agree": 1, "disagree": 0}, "mean_difference": 0.085, "mean_absolute_difference_as_percent_of_the_mean_size": 9.6, "mean_absolute_difference_in_changes_between_members_as_percent_of_their_mean_size": 26.8}}}]}